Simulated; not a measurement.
{"formula": "Ba2HfZrS6", "space_group": "Fm-3m", "property": "band gap under pressure", "method": {"name": "r²SCAN+rVV10, from cells of slightly less and more volume with the shape and atoms relaxed, at 0 K", "program": "dft", "known_error": "In our tests of r²SCAN on nine mostly stiff crystals without moments, the gap's dE/d ln V was on average 1.0 eV from the measured one and its dE/dP 7 meV per GPa, though a soft crystal's error per GPa can be many times that."}, "notes": ["The slopes leave out spin–orbit coupling, which can change them."], "caution": "The crystal's structure or ground state is in some doubt; see the notes after the results.", "values": {"gap_slope_with_pressure_meV_per_GPa": -19.5, "gap_slope_with_log_volume_eV": 1.6, "least_direct_gap_slope_with_log_volume_eV": 1.6, "hydrostatic_bulk_modulus_GPa": 81.9}, "structure": {"cell": {"a": 9.99}, "sites": [["Ba", "8c", 0.25, 0.25, 0.25], ["Hf", "4a", 0, 0, 0], ["Zr", "4b", 0.5, 0.5, 0.5], ["S", "24e", 0.249, 0, 0]], "relaxed_in": "r²SCAN+rVV10", "starting_structure": "a calculated one from the Alexandria database"}, "ground_state": {"method": "r²SCAN+rVV10", "program": "dft", "energy_above_hull_meV_per_atom": 32, "band_gap_eV": 0.86, "band_gap_with_spin_orbit_eV": 0.8, "magnetic_order": "none"}, "notes_on_the_results": {"notes": ["With 2% less and more volume (steps of 0.02 in ln V), and the shape and atoms relaxed, the pressure changes by +1.71 and −1.57 GPa, which is a bulk modulus of 81.9 GPa.", "The r²SCAN+rVV10 gap changes by −34 meV when squeezed and by +30 meV when stretched, so dE/d ln V is 1.60 eV and dE/dP is −19.5 meV per GPa.", "The gap stays direct, so the least direct gap has nearly the same slope.", "The remaining notes are on the crystal's structure and ground state.", "At its size, the gap in r²SCAN+rVV10 is typically 20 to 40% too narrow, by our tests, and can be under half the real one."]}, "run_times": {"this_property": ["r²SCAN+rVV10 relaxation in a fixed cell, 3 runs (10 atoms, 6×6×6 k-mesh): from 8 s (1 step) to 14 s (3 steps) on 16 vCPUs (Intel Xeon), summing to 33 s.", "r²SCAN+rVV10 single point with band energies, 3 runs (10 atoms, 5×5×5 k-mesh, bands at 8 k-points): 15 to 16 s each on 4 vCPUs (Intel Xeon), summing to 46 s.", "Together these used 12 vCPU-minutes."]}}